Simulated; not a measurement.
{"formula": "NaSr4F10", "space_group": "C2/m", "property": "magnetic ground state among collinear orders", "method": {"name": "r²SCAN", "program": "dft", "known_error": "On insulators without a U in our tests, it told rightly whether a magnet has a net moment or is an antiferromagnet in 124 of 135, missed measured ordered moments by 0.4 μB on average, and gave an order to 9 of 22 that really have none. Its competing phases and elements may have used any of our builds. Put on one zero, their energies agreed within 0.13 meV per atom in nine of ten, but about one magnetic run in fifty ended in another state."}, "notes": ["The moments are spins alone, and a site's is that within a sphere whose radius is about 0.4 of its atom's shortest bond.", "A label such as F4 counts that element's sites, in the structure's order.", "Where the moments lie on non-metals, the gap in r²SCAN can be far narrower than a hybrid functional's."], "caution": "Some of these results are doubtful; see the notes after them.", "structure": {"cell": {"a": 7.009, "b": 4.123, "c": 16.221, "beta": 95.37}, "sites": [["Na", "2a", 0, 0, 0], ["Sr", "4i", 0.1888, 0, 0.6038], ["Sr", "4i", 0.4336, 0, 0.189], ["F", "4i", 0.0876, 0, 0.1377], ["F", "4i", 0.1569, 0, 0.4483], ["F", "4i", 0.2206, 0, 0.7587], ["F", "4i", 0.3802, 0, 0.0281], ["F", "4i", 0.4654, 0, 0.3439]], "relaxed_in": "r²SCAN", "starting_structure": "a calculated one from the Alexandria database"}, "values": {"magnetic_order": "ferromagnetic", "kind_of_order_is_decided_in_this_method": false, "net_moment_μB_per_formula_unit": 1.0, "magnetisation_T": 0.05, "site_moments_μB": {"F4": 0.47}, "list_of_orders_from_another_structure_or_filling": [{"order": "spins opposed in 2/3 of the F4–F4 pairs at 2.53 Å and all at 15.26 Å", "energy_meV_per_magnetic_atom": -27}, {"order": "spins opposed in 2/3 of the F4–F4 pairs at 2.53 Å and none at 15.26 Å", "energy_meV_per_magnetic_atom": -27}, {"order": "spins opposed in 1/3 of the F4–F4 pairs at 2.53 Å and all at 15.26 Å", "energy_meV_per_magnetic_atom": -15.2}, {"order": "spins opposed in none of the F4–F4 pairs at 2.53 Å and all at 15.26 Å", "energy_meV_per_magnetic_atom": 0.0}, {"order": "parallel spins", "energy_meV_per_magnetic_atom": 0}]}, "ground_state": {"method": "r²SCAN", "program": "dft", "energy_above_hull_meV_per_atom": 14}, "notes_on_the_results": {"notes": ["By their coarse meshes of k-points, the list's energies can be several meV off.", "The runs in the list of orders had another structure, spin state or filling of the orbitals than the ground state, so their energies don't measure the coupling of its spins.", "The crystal's relaxation began in space group R-3m with 15 atoms in the primitive cell, and didn't keep that symmetry.", "The magnetic order is undecided, since an order that lay near or below parallel spins in rougher runs has no final run on this structure. The values are for the lowest that has one.", "This is the lowest state found from 16 collinear starts. The list's distances and energies, per magnetic atom, are from rougher runs with fewer k-points, on one structure from earlier in the search, far from the final one. With the two compared states relaxed and with the full k-points, the best other state (spins opposed in 2/3 of the pairs at 2.53 Å and none at 15.26 Å) lies 1.4 meV per magnetic atom higher. In the list, the states at −15.2, 0.0 and 0 are metals. The atoms that count as magnetic here are 1/5 of the F.", "Parallel spins gain 233 meV per magnetic atom by a distortion that changes the crystal's symmetry, to which an opposed order led.", "Another order, which lay 15.2 meV per magnetic atom below parallel spins in the rougher runs, has no final run on this state's structure. So their lead may be smaller."]}}